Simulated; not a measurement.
{"material": "amorphous ZrO₂", "defect": "Zn in place of Zr", "method": "These results are calculated by density functional theory, in the hybrid HSE06 unless a key names another functional. The film is modelled by 6 periodic cells, with no surface, which were chosen from 12 for a low energy and a wide gap. First the learned potential PET-MAD-S 1.6 quenched them from the melt at about 70 K/ps, with springs to keep hot anions from pairing. r²SCAN then aged each by keeping whichever of over 100 local disturbances lowered it, and r²SCAN+rVV10 relaxed it to zero stress. Plain r²SCAN then relaxed its atoms once more. Each site is a random Zr atom of a cell. The film only relaxes about the defect, and isn't melted or annealed with it, so an impurity that was there during growth may be bonded otherwise. Our plane-wave PAW DFT code relaxed each charge at fixed volume and spin, first in r²SCAN (500 eV) from distorted starts and from the neighbouring charges' structures, and then in HSE06 (450 eV) from the best of those, at Γ. Spin–orbit coupling and zero-point motion are left out. Charged cells have Kumagai and Oba's correction, and vertical levels that of Gake et al., both in our own code, with the film's dielectric constants from perturbation theory in r²SCAN, at Γ in one to three of its cells.", "known_error": "In our tests, mostly on vacancies, H and main-group guests in oxides and nitrides, a site's thermodynamic level in HSE06 moved by 0.05 eV in VASP at the same structures (root mean square), by 0.2 in a cell four times as large, and by 0.2 with 60% more starts, which moved a mean of six sites by 0.1. Most hardly moved, and a few by 1 eV or more. Those starts moved HSE06's vertical levels by 0.4 eV, and formation energies in both HSE06 and r²SCAN by 0.2, apart from two sites in Si₃N₄. Where we compared them, HSE06's gaps of such cells lay from about 1.5 eV under measured ones (SiO₂ and AlN) to about 1 over (Nb₂O₅), so whether a level near an edge is in a real film's gap isn't settled.", "check_against_measurements": "In HSE06, eleven vertical levels in amorphous oxides were 0.9 eV from measured absorption, photoemission and detrapping energies (root mean square), which misses our bar of 0.6, though an absorption also has the attraction that these leave out. The error in a change was 1.2 eV, against 2.1 for predicting none. HSE06's thermodynamic levels in two silicate glasses failed against redox potentials in melts: under 80% of pairs were in order, and changes were worse than predicting none. A melt compensates each charge and these cells don't, and the errors follow the defect's charge, by about 1 eV for each unit.", "definitions": "A level is the Fermi level at which two relaxed charges are equal in energy, whatever barrier lies between them. A vertical level keeps the atoms of its first charge, and has no attraction between electron and hole. Each method's edges are its own highest filled and lowest empty levels of the same cell with nothing added. They can be tail states, and they and the film's own traps can lie on the miscoordinated atoms that a fast quench leaves. U is the level at which a charge gains an electron less that at which it loses one. It is given only at sites where every carrier is on or beside the defect, and the spin on the Zn changes in both steps with no bond between anions made or broken, so its mean needn't be the difference of the mean levels. A carrier counts as spread if under about half of it lies in a sphere of 15 atoms' volume. So small a cell can't hold a shallow, hydrogen-like state. A state with no unpaired electron is spin-restricted. Each method has its own state of each charge, which is the lowest that it found, except that one with a spread carrier has to be 0.7 eV lower to count, and one with a carrier trapped elsewhere 0.5 eV. Charges that weren't tried can be lower, as the film itself can trap further carriers. A bond is any contact within 0.45 Å of the covalent radii's sum that no third atom bridges at over 80°. Formation energies have the Fermi level at the method's own valence edge, and exchange atoms with hcp Zn and ω-Zr. They leave out what the glass itself gained, where undoing the defect shows a gain. If the Zn held all the change, its formal valence would be the charge plus 4. An atom's spin or share is that in its Voronoi cell.", "charges_tried": ["0", "−1", "−2"], "site": "1 of 6", "place_angstrom": [7.01, 7.96, 5.35], "bonds_of_the_Zr_that_was_there_in_r2scan": "O at 1.99, O at 2.00, O at 2.01, O at 2.13, O at 2.13, O at 2.36 Å", "the_host_cells_atoms_by_number_of_bonds_in_r2scan": {"O": {"2": 1, "3": 48, "4": 23}, "Zr": {"5": 1, "6": 12, "7": 23}}, "structure_before_relaxing_made_from_the_r2scan_host": {"lattice_angstrom": [[10.781, -0.243, 0.271], [-0.239, 11.402, 0.036], [0.272, 0.034, 10.858]], "positions_angstrom": {"O1": [11.08, 0.84, 10.55], "O2": [0.97, 1.37, 7.25], "O3": [10.12, 6.13, 8.56], "O4": [5.57, 4.63, 1.1], "O5": [1.54, 9.35, 1.35], "O6": [9.0, 8.12, 9.72], "O7": [5.75, 11.24, 7.45], "O8": [2.54, 5.81, 5.42], "O9": [9.94, 6.13, 0.72], "O10": [10.01, 3.56, 1.99], "O11": [0.52, 10.02, 9.43], "O12": [8.1, 4.27, 5.64], "O13": [11.04, 8.69, 3.85], "O14": [5.45, 4.95, 3.89], "O15": [10.36, 9.97, 7.36], "O16": [4.99, 7.62, 0.93], "O17": [-0.52, 7.84, 6.15], "O18": [5.62, 1.86, 1.36], "O19": [8.41, 4.07, 10.84], "O20": [6.07, 11.73, 3.92], "O21": [2.15, 5.17, 8.2], "O22": [10.06, 2.67, 4.63], "O23": [7.68, 6.67, 6.72], "O24": [0.89, 3.88, 10.21], "O25": [4.41, 1.62, 6.08], "O26": [2.54, 5.73, 0.32], "O27": [3.29, 10.88, 4.7], "O28": [9.12, -0.2, 4.6], "O29": [1.23, 0.35, 2.14], "O30": [2.76, -0.11, 10.47], "O31": [3.28, 3.02, 0.6], "O32": [5.83, 7.79, 3.59], "O33": [5.27, 1.02, 9.83], "O34": [-0.43, 5.56, 4.37], "O35": [0.93, 6.89, 2.11], "O36": [8.14, 5.87, 2.97], "O37": [4.39, 6.22, 8.71], "O38": [1.71, 8.08, 8.19], "O39": [9.53, 9.22, 1.45], "O40": [6.79, 6.54, 9.44], "O41": [3.18, 8.34, 5.77], "O42": [7.19, 1.91, 5.92], "O43": [7.02, 2.24, 8.62], "O44": [8.09, 4.61, 8.17], "O45": [1.83, 4.36, 2.76], "O46": [7.95, 9.43, 6.35], "O47": [5.34, 3.95, 9.29], "O48": [3.11, 2.7, 8.68], "O49": [8.62, 0.52, 7.54], "O50": [9.14, 12.41, 2.06], "O51": [3.34, 8.42, 10.37], "O52": [5.46, 3.86, 6.73], "O53": [7.6, 7.27, 0.99], "O54": [1.35, 13.51, 4.16], "O55": [4.26, 8.84, 8.1], "O56": [7.71, 1.47, 0.09], "O57": [8.6, 8.17, 4.15], "O58": [2.2, 3.26, 6.22], "O59": [4.01, -0.4, 2.04], "O60": [6.9, -1.09, 1.78], "O61": [2.76, 11.06, 7.49], "O62": [4.19, 2.66, 3.62], "O63": [8.66, 10.75, 9.94], "O64": [9.89, 2.33, 8.91], "O65": [3.8, 6.16, 2.57], "O66": [6.35, 9.64, 9.93], "O67": [5.17, 6.74, 6.21], "O68": [7.3, 2.79, 3.3], "O69": [0.91, -0.24, 4.74], "O70": [3.38, 8.62, 3.16], "O71": [10.54, 3.9, 6.92], "O72": [5.75, 9.67, 5.21], "Zr73": [6.19, 6.28, 2.16], "Zr74": [4.95, 2.17, 7.93], "Zr75": [7.76, 9.18, 0.33], "Zr76": [7.16, 0.15, 9.12], "Zr77": [3.02, 6.83, 7.28], "Zr78": [8.75, 6.02, 10.06], "Zr79": [9.77, 7.43, 2.54], "Zr80": [0.27, 10.77, 0.55], "Zr81": [10.62, 0.96, 3.77], "Zr82": [2.57, 9.82, 9.11], "Zr83": [2.13, -1.22, 3.24], "Zr84": [5.73, 3.05, 4.8], "Zr85": [5.13, 9.99, 3.16], "Zr86": [10.4, 0.12, 8.64], "Zr87": [6.22, 5.5, 7.68], "Zr88": [3.86, 4.08, 2.33], "Zr89": [1.07, 3.33, 8.03], "Zr90": [9.64, 2.4, 0.26], "Zr91": [5.27, 7.92, 9.79], "Zr92": [7.38, -0.11, 5.74], "Zr93": [3.96, 6.89, 4.46], "Zr94": [8.51, 2.8, 7.26], "Zr95": [2.76, 7.63, 1.37], "Zr96": [10.51, 8.19, 8.39], "Zr97": [3.4, 4.5, 9.7], "Zr98": [1.14, 4.1, 4.72], "Zr99": [0.68, 5.1, 1.08], "Zr100": [4.07, 1.07, 11.47], "Zr101": [4.12, 10.05, 6.43], "Zr102": [8.82, 4.11, 3.72], "Zr103": [6.63, 3.13, 10.69], "Zr104": [2.4, 1.22, 5.74], "Zr105": [7.3, 1.0, 2.21], "Zr106": [9.49, 5.68, 6.56], "Zr107": [9.9, 9.42, 5.4], "Zn108": [7.01, 7.96, 5.35]}}, "gap_in_hse06_ev": 5.28, "gap_in_r2scan_ev": 4.11, "levels": [{"charges": "0/−1", "above_valence_edge_in_hse06_ev": 1.97, "below_conduction_edge_in_hse06_ev": 3.31, "above_valence_edge_in_r2scan_ev": 0.74, "notes_on_hse06": ["Here the spin changes on the atoms beside the Zn, and hardly on the Zn itself."]}, {"charges": "−1/−2", "above_valence_edge_in_hse06_ev": 1.42, "below_conduction_edge_in_hse06_ev": 3.86, "above_valence_edge_in_r2scan_ev": 0.74, "notes_on_hse06": ["Here the spin changes on the atoms beside the Zn, and hardly on the Zn itself."]}, {"charges": "0/−2", "above_valence_edge_in_hse06_ev": 1.69, "below_conduction_edge_in_hse06_ev": 3.59, "above_valence_edge_in_r2scan_ev": 0.74}], "vertical_levels": [{"from_charge": "−1", "to_charge": "−2", "above_valence_edge_in_hse06_ev": 3.1, "below_conduction_edge_in_hse06_ev": 2.18}, {"from_charge": "−2", "to_charge": "−1", "above_valence_edge_in_hse06_ev": 0.21, "below_conduction_edge_in_hse06_ev": 5.07}], "states_in_hse06": [{"charge": "0", "unpaired_electrons": 0, "carriers": "on or beside the defect", "lowest_of_the_charges_tried_at_fermi_levels": "below 1.69 eV", "formation_energy_in_r2scan_ev": 8.77, "bonds_of_the_added_Zn": "O at 1.90, O at 2.00, O at 2.04, O at 2.15, O at 2.27 Å", "new_bonds_between_anions": ["O13–O57 at 1.46 Å"], "other_minima": [{"uncorrected_energy_over_this_in_hse06_ev": 0.05, "unpaired_electrons": 0, "carriers": "some trapped elsewhere in the film"}, {"uncorrected_energy_over_this_in_hse06_ev": 0.91, "unpaired_electrons": 2, "carriers": "some trapped elsewhere in the film"}], "unpaired_electrons_tried_in_either_method": [0, 2], "starts": {"HSE06": 3, "r²SCAN": 19}, "largest_force_ev_per_angstrom": 0.023, "relaxed_positions_of_atoms_that_moved_over_0.15_angstrom": {"O5": [1.46, 9.35, 1.64], "O9": [9.97, 6.0, 0.47], "O13": [10.07, 8.05, 3.88], "O20": [6.16, 11.61, 3.85], "O22": [10.16, 2.65, 4.46], "O23": [7.55, 6.61, 6.51], "O25": [4.47, 1.77, 6.12], "O27": [3.17, 11.0, 4.91], "O28": [9.14, -0.06, 4.69], "O29": [1.4, 0.52, 2.0], "O35": [0.82, 6.86, 1.96], "O39": [9.56, 9.21, 1.24], "O51": [3.28, 8.45, 10.51], "O54": [1.35, 13.27, 4.35], "O57": [8.65, 8.42, 3.82], "O59": [4.16, -0.35, 2.1], "O67": [4.92, 6.62, 6.34], "O69": [0.75, -0.67, 4.26], "Zr78": [8.72, 5.96, 9.89], "Zr79": [9.55, 7.26, 2.07], "Zr83": [2.43, -0.93, 3.15], "Zr85": [5.34, 9.83, 3.1], "Zr104": [2.53, 1.27, 5.95], "Zr107": [9.76, 9.44, 5.46]}}, {"charge": "−1", "unpaired_electrons": 1, "carriers": "on or beside the defect", "formation_energy_in_r2scan_ev": 9.51, "correction_included_in_hse06_ev": 0.23, "bonds_of_the_added_Zn": "O at 1.91, O at 1.95, O at 2.01, O at 2.11 Å", "atoms_with_most_spin": [{"atom": "O46", "spin": 0.79, "from_the_added_atom_angstrom": 2.4, "bonds": "Zr at 2.16, Zr at 2.25 Å"}, {"atom": "O15", "spin": 0.13, "from_the_added_atom_angstrom": 4.4, "bonds": "Zr at 2.07, Zr at 2.07, Zr at 2.12 Å"}], "other_minima": [{"uncorrected_energy_over_this_in_hse06_ev": 0.48, "unpaired_electrons": 1, "carriers": "some trapped elsewhere in the film"}, {"uncorrected_energy_over_this_in_hse06_ev": 0.48, "unpaired_electrons": 1}], "unpaired_electrons_tried_in_either_method": [1], "starts": {"HSE06": 3, "r²SCAN": 12}, "largest_force_ev_per_angstrom": 0.021, "relaxed_positions_of_atoms_that_moved_over_0.15_angstrom": {"O15": [10.2, 9.98, 7.35], "O23": [7.53, 6.66, 6.51], "O27": [3.47, 10.8, 4.66], "O46": [8.07, 9.49, 6.54], "O57": [8.69, 8.33, 4.06], "O67": [4.89, 6.5, 6.31], "O72": [5.96, 9.64, 5.27], "Zn108": [7.11, 7.88, 5.11]}}, {"charge": "−2", "unpaired_electrons": 0, "lowest_of_the_charges_tried_at_fermi_levels": "above 1.69 eV", "formation_energy_in_r2scan_ev": 10.25, "correction_included_in_hse06_ev": 0.59, "bonds_of_the_added_Zn": "O at 1.93, O at 1.98, O at 2.04, O at 2.08, O at 2.18 Å", "unpaired_electrons_tried_in_either_method": [0], "starts": {"HSE06": 2, "r²SCAN": 8}, "largest_force_ev_per_angstrom": 0.024, "relaxed_positions_of_atoms_that_moved_over_0.15_angstrom": {"O23": [7.51, 6.63, 6.52], "O57": [8.69, 8.27, 4.02], "O67": [4.88, 6.52, 6.33], "Zr106": [9.34, 5.72, 6.53], "Zn108": [7.14, 8.0, 5.21]}}]}